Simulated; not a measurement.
{"title": "On α-AlF₃(01-12) with one added AlF₃ unit, BCl₃ hands one Cl to one Al atom that has 2 already, and leaves with one of the surface's halogen atoms", "sort": "barrier of a ligand exchange", "process": "A model of a step in thermal atomic layer etching. Materials and reagents are varied systematically, so this pair needn't be a known or workable etch.", "equation": "F* + BCl₃ → Cl* + BFCl₂", "notation": "A star marks what is bound to the surface. Each gas is the one written molecule, though some would condense or form dimers, as those of Al and Ga do strongly.", "surface": "α-AlF₃(01-12) with one added AlF₃ unit. The reacting atom is the added Al. Before any exchange it has 5 F as neighbours, of which 1 F is terminal. Only paths that hand the ligand to that atom were searched. It already carries 2 Cl in place of as many of the surface's F, in the lowest form that a search with the potential and DFT's relaxations found. A deeper search found a form 0.08 eV lower in r²SCAN+rVV10, from which no path was sought. That state may be metastable, since the learned potential met a form 0.30 eV below its own lowest, in which a ligand was no longer bonded to the reacting atom, and which DFT didn't calculate.", "series": [{"series": "On fluorides and fluorinated surfaces, BCl₃ hands one Cl to a metal atom that has 2 already, and leaves with one of the surface's halogen atoms", "what_changes": "the surface", "here": "α-AlF₃(01-12) with one added AlF₃ unit"}, {"series": "On surfaces of AlF₃, BCl₃ hands one Cl to a metal atom that has 2 already, and leaves with one of the surface's halogen atoms", "what_changes": "the face or the site", "here": "α-AlF₃(01-12) with one added AlF₃ unit"}, {"series": "On α-AlF₃(01-12) with one added AlF₃ unit, a reagent hands one Cl to one Al atom that has 2 already, and leaves with one of the surface's halogen atoms", "what_changes": "the reagent", "here": "BCl₃"}, {"series": "On α-AlF₃(01-12) with one added AlF₃ unit, BCl₃ hands one Cl after another to one Al atom", "what_changes": "the number that the atom has already", "here": 2}], "method": {"slab": "The slab was cut from the crystal, at r²SCAN+rVV10's lattice, as a stoichiometric and nonpolar one whose ending the learned potential PET-MAD chose. Both its sides were relaxed in r²SCAN+rVV10 before its lowest atoms were held. One formula unit was then put on top, in the lowest place that the potential found, as a model of a rough surface. For this record DFT relaxed all but the 56 held atoms of the slab's 196 (Al₄₉Cl₂F₁₄₅), in a periodic cell of 13.87 by 13.87 Å at 88° (1.92 nm²) that is 27.5 Å high.", "dft": "Plane-wave PAW DFT, with a cutoff of 570 eV (around which the plane waves fade out), the Γ point alone, Gaussian smearing of 0.02 eV and a dipole correction. Each gas is one molecule in a box, at the same cutoff. Structures were converged on r²SCAN+rVV10's own forces, to 0.03 eV/Å unless a doubt says otherwise, by our optimiser, in which a learned potential only chooses the next point. Each energy is then a single point with a search for lower electronic states, magnetic ones included. The values in HSE06-D3(BJ), rev-vdW-DF2, RPBE and ωB97M-V are such single points on r²SCAN+rVV10's structures, and not those methods' own minima or saddles. RPBE has no dispersion term, so can put a state that dispersion binds, as it does a large adsorbed molecule, far too high.", "search": "Paths were searched with the potential PET-MAD (PET-MAD-S 1.6, learned from r²SCAN without spin), with D3(BJ) added. From 48 choices of reacting atoms it relaxed 201 poses with the bonds half made, tried to climb from 34 of them to saddles, and drove the bonds from 20 other starts, and found 6 paths, repeats included. The choices were of these sorts: B goes to a bridging F of the same Al atom; B goes to a bridging F that isn't bonded to that Al atom. 2 of the lowest paths were then tried in DFT. The record gives one that runs downhill from the gas if there is one, and otherwise the lowest, preferring those without side reactions. Each saddle has a negative curvature in DFT, and was followed down on both sides. A lower path, or another reaction altogether, may exist. Any barrier between the gas and the path's start wasn't searched for in DFT. Where a path's products lie above its saddle, it was ranked mostly by their energy in the potential.", "zero_point_terms": "They are harmonic, from the vibrations of 11 atoms at and around the reacting bonds, with all the others held.", "warnings": "The optimiser's points go through the program's interface for dynamics, which can warn of a trajectory's energy whenever the search jumps to an unrelated structure. A real change of electronic state at a given structure shows against its single point, and is then listed as a doubt."}, "known_errors": ["This sort missed our check against the temperatures at which chlorosilanes begin to exchange Cl for F on fluoride powders, which tests only an order. Over 14 cases, the path's highest point over the free reagent in r²SCAN+rVV10 put 16 of 22 like pairs (73%) in the measured order, where the mark was 75% and chance gives 50%. No other reagent or sort of surface was tested. Si(CH₃)₄, which doesn't react, lay above SiCl₄ on 5 of the 5 fluorides that have both values, where the mark was 5 of 6. No single step's measured barrier was found.", "A search with twice the effort and another seed led DFT to a highest saddle or a product over 0.1 eV lower in 8 of 28 repeated cases (by up to 1.19 eV), and to another sort of outcome in 3. On bare oxides alone, it found a lower one in 4 of 7. A finer k-mesh changed 14 cases' energies by 0.003 eV on average (0.4% of their mean size), and by at most 0.01.", "Molecules and crystals passed our check of the changes between like cases, against measured or tabulated enthalpies, which include the vibrations that these energies lack. r²SCAN+rVV10's mean errors, with their shares of the enthalpies' mean size, were 0.17 eV (5%) for 19 sublimations of halides, 0.10 eV (9%) for 13 gaseous dimers and adducts, 0.31 eV (33%) for 9 gas reactions that each exchange two to four F for Cl (half of it from InF₃ alone) and 0.33 eV (35%) for 4 reactions that form gaseous acetylacetonates. In the first two groups its values mostly lie above the enthalpies. On r²SCAN+rVV10's structures the four shares were 4, 8, 50 and 52% in HSE06-D3(BJ); 11, 10, 39 and 46% in rev-vdW-DF2; 43, 42, 41 and 53% in RPBE; 4, 5, 35 and 24% in ωB97M-V.", "Energies are electronic ones, extrapolated to no smearing, with no zero-point, thermal or entropy terms and no spin–orbit coupling. They hold for this slab and coverage, and the slab's size wasn't varied for this case.", "No deeper bound state was searched for in this case."], "doubts": ["Some of these results are doubtful; see the notes after them."], "reacting_bonds": {"site_and_mechanism": "B goes to a bridging F of the same Al atom", "bonds_to_form": ["Cl200–Al192", "B197–F193"], "bonds_to_break": ["B197–Cl200"], "bonds_free_to_break_or_stay": ["F193–Al192"]}, "outcome": "Two saddles were found on the path.", "values": [{"quantity": "barrier", "definition": "The energy of saddle 2 less that of the adsorbed complex. It's the path's largest rise from a minimum to a later saddle. The path itself starts 0.47 eV above the latter, and no barrier between those two was calculated.", "eV": {"r²SCAN+rVV10": 1.58, "HSE06-D3(BJ)": 1.46, "rev-vdW-DF2": 1.37, "RPBE": 1.11, "ωB97M-V": 1.55}, "agreement": "The slab's 4 methods with dispersion span 0.21 eV, or 13% of r²SCAN+rVV10's value.", "zero_point_term_to_add_eV": {"r²SCAN+rVV10": -0.02}}, {"quantity": "saddle's energy from the gas", "definition": "The energy of saddle 2 less that of the reactants apart. It's negative where the saddle lies below the gas's level.", "eV": {"r²SCAN+rVV10": 0.47, "HSE06-D3(BJ)": 0.43, "rev-vdW-DF2": 0.54, "RPBE": 1.28, "ωB97M-V": 0.44}, "agreement": "The slab's 4 methods with dispersion agree on the sign, and span 0.11 eV, or 23% of r²SCAN+rVV10's value. RPBE, without dispersion, has the same sign as r²SCAN+rVV10.", "zero_point_term_to_add_eV": {"r²SCAN+rVV10": 0.01}}, {"quantity": "reverse barrier, with further reactions", "definition": "The energy of saddle 2 less that of the path's end. It's the largest such rise on the way back from the path's end. It isn't that of the equation as written, since other bonds have changed too (in the path's end, Al192–Cl196 parted).", "eV": {"r²SCAN+rVV10": 0.43, "HSE06-D3(BJ)": 0.41, "rev-vdW-DF2": 0.4, "RPBE": 0.5, "ωB97M-V": 0.47}, "agreement": "The slab's 4 methods with dispersion span 0.07 eV, or 16% of r²SCAN+rVV10's value.", "zero_point_term_to_add_eV": {"r²SCAN+rVV10": -0.02}}, {"quantity": "largest rise", "definition": "Each method's own largest rise from one state to a later one, between the reactants and the products, among the states that it calculated. In r²SCAN+rVV10 it's from the adsorbed complex to saddle 2.", "eV": {"r²SCAN+rVV10": 1.58, "HSE06-D3(BJ)": 1.46, "rev-vdW-DF2": 1.37, "RPBE": 1.28, "ωB97M-V": 1.55}, "agreement": "The slab's 4 methods with dispersion span 0.21 eV, or 13% of r²SCAN+rVV10's value.", "zero_point_term_to_add_eV": {"r²SCAN+rVV10": -0.02}}, {"quantity": "adsorption energy", "definition": "The energy of the adsorbed complex less that of the reactants apart. It's negative where the gas binds. That state is a chemically bound adduct, with B197–F181 formed. Only places near the reacting sites were searched.", "eV": {"r²SCAN+rVV10": -1.12, "HSE06-D3(BJ)": -1.03, "rev-vdW-DF2": -0.83, "RPBE": 0.17, "ωB97M-V": -1.11}, "agreement": "The slab's 4 methods with dispersion agree on the sign, and span 0.29 eV, or 26% of r²SCAN+rVV10's value. RPBE, without dispersion, has the opposite sign to r²SCAN+rVV10.", "zero_point_term_to_add_eV": {"r²SCAN+rVV10": 0.03}}, {"quantity": "reaction energy, with further reactions", "definition": "The energy of the products apart less that of the reactants apart. It's negative where the step releases energy. The surface after was relaxed from this path's end, and may not be in its lowest form. It isn't that of the equation as written, since other bonds have changed too (in the surface after the step, Al192–Cl196 parted).", "eV": {"r²SCAN+rVV10": 0.33, "HSE06-D3(BJ)": 0.26, "rev-vdW-DF2": 0.3, "RPBE": 0.3, "ωB97M-V": 0.26}, "agreement": "The slab's 4 methods with dispersion agree on the sign, and span 0.07 eV, or 21% of r²SCAN+rVV10's value. RPBE, without dispersion, has the same sign as r²SCAN+rVV10.", "zero_point_term_to_add_eV": {"r²SCAN+rVV10": 0.0}}, {"quantity": "reaction energy before anything leaves, with further reactions", "definition": "The energy of the path's end less that of the reactants apart. It isn't that of the equation as written, since other bonds have changed too (in the path's end, Al192–Cl196 parted).", "eV": {"r²SCAN+rVV10": 0.04, "HSE06-D3(BJ)": 0.02, "rev-vdW-DF2": 0.14, "RPBE": 0.78, "ωB97M-V": -0.02}, "agreement": "The slab's 4 methods with dispersion lie on both sides of zero, and span 0.16 eV. RPBE, without dispersion, has the same sign as r²SCAN+rVV10.", "zero_point_term_to_add_eV": {"r²SCAN+rVV10": 0.03}}, {"quantity": "desorption energy of what leaves, with further reactions", "definition": "The energy of the products apart less that of the path's end. It includes the surface's relaxation afterwards, and no barrier to it was searched for. It isn't that of the equation as written, since other bonds have changed too (in the surface after the step, Al192–Cl196 parted; in the path's end, Al192–Cl196 parted).", "eV": {"r²SCAN+rVV10": 0.3, "HSE06-D3(BJ)": 0.24, "rev-vdW-DF2": 0.16, "RPBE": -0.48, "ωB97M-V": 0.28}, "agreement": "The slab's 4 methods with dispersion agree on the sign, and span 0.14 eV, or 47% of r²SCAN+rVV10's value. RPBE, without dispersion, has the opposite sign to r²SCAN+rVV10.", "zero_point_term_to_add_eV": {"r²SCAN+rVV10": -0.03}}, {"quantity": "reaction energy once the surface has settled", "definition": "The same equation's energy, with the surface after in the lowest form that a separate search found for the ligand on that atom. It was relaxed by DFT, at a cutoff of 570 eV throughout, and no path to it was calculated. This record's doubts don't cover that form. It counts from the lower form of the starting surface, and not from the path's own. In that form the metal atom has moved by 4.8 Å, and the value includes that.", "eV": {"r²SCAN+rVV10": -0.08, "rev-vdW-DF2": -0.07, "RPBE": 0.01, "HSE06-D3(BJ)": -0.17, "ωB97M-V": -0.13}, "agreement": "The slab's 4 methods with dispersion agree on the sign, and span 0.10 eV."}], "rate_constants": {"about": "log₁₀ of rates in s⁻¹ over one saddle at one site, by harmonic transition-state theory. Each takes its method's energies, and r²SCAN+rVV10's quantum vibrations of the atoms that the zero-point terms cover, with those under 50 cm⁻¹ raised to that. The spread is that of the methods with dispersion. It isn't the whole error, since tunnelling, other paths, anharmonic motion and the other atoms' entropy are left out. None is given where a barrier is too low for the theory, or from a molecule that the method binds by under 3kT. They haven't been checked against measurements, and aren't rates of growth or etching.", "tables": [{"of": "From the gas over saddle 2. It's for a free site and an ideal gas at 1 Torr, and holds while adsorbed molecules mostly desorb again. None is given where they would mostly fill the site.", "rates": [{"celsius": 150, "log10_per_second": {"r²SCAN+rVV10": null, "HSE06-D3(BJ)": -4.8, "rev-vdW-DF2": -6.2, "RPBE": -15.0, "ωB97M-V": null}}, {"celsius": 250, "log10_per_second": {"r²SCAN+rVV10": -4.1, "HSE06-D3(BJ)": -3.7, "rev-vdW-DF2": -4.8, "RPBE": -11.9, "ωB97M-V": -3.8}, "spread_in_decades": 1.1}, {"celsius": 350, "log10_per_second": {"r²SCAN+rVV10": -3.2, "HSE06-D3(BJ)": -2.9, "rev-vdW-DF2": -3.8, "RPBE": -9.8, "ωB97M-V": -3.0}, "spread_in_decades": 0.9}]}, {"of": "From the adsorbed complex over saddle 2. The molecule can desorb instead, so this doesn't rank gases by how readily they react.", "rates": [{"celsius": 150, "log10_per_second": {"r²SCAN+rVV10": -5.5, "HSE06-D3(BJ)": -4.0, "rev-vdW-DF2": -3.0, "RPBE": null, "ωB97M-V": -5.1}, "spread_in_decades": 2.5}, {"celsius": 250, "log10_per_second": {"r²SCAN+rVV10": -1.9, "HSE06-D3(BJ)": -0.6, "rev-vdW-DF2": 0.2, "RPBE": null, "ωB97M-V": -1.6}, "spread_in_decades": 2.1}, {"celsius": 350, "log10_per_second": {"r²SCAN+rVV10": 0.6, "HSE06-D3(BJ)": 1.6, "rev-vdW-DF2": 2.3, "RPBE": null, "ωB97M-V": 0.8}, "spread_in_decades": 1.7}]}]}, "states": {"about": "All of these are r²SCAN+rVV10's, unless a key names another method. An atom's number is its place in the cell, and a bonded neighbour is any atom within about 1.3 times the sum of the covalent radii, which at a saddle can be a mere contact. Energies count from the surface before the step, with any arriving gas far away. An imaginary wavenumber is from DFT's curvature along a direction that the optimiser's model gave, so its size is a lower limit. Stiff vibrations are the harmonic ones above 1300 cm⁻¹, of the atoms around the reacting bonds alone. A slab's gap and edges are those of the whole thin slab at its k-points, surface states and underside included, so they aren't the material's own. Where a molecule has no bound empty level, its LUMO is a state of its box. The dipole is the whole cell's, and is positive where its positive end is on top.", "in_order": [{"state": "the surface before the step", "is": "a minimum", "lengths_Å": {"F193–Al192": 1.84}, "bonded_neighbours_Å": {"Al192": "F194 1.83, F193 1.84, F182 1.86, Cl195 2.07, Cl196 2.35", "F193": "Al35 1.79, Al192 1.84"}, "bader_charges_e": {"Al192": 2.57, "F193": -0.9}, "gap_eV": {"r²SCAN+rVV10": 5.53, "HSE06-D3(BJ)": 6.47}, "band_edges_from_the_vacuum_eV": {"r²SCAN+rVV10": {"highest_filled": -8.73, "lowest_empty": -3.2}, "HSE06-D3(BJ)": {"highest_filled": -9.41, "lowest_empty": -2.94}}, "dipole_e_Å": 0.26}, {"state": "the arriving gas", "is": "a molecule of BCl₃", "lengths_Å": {"B197–Cl200": 1.74}, "bonded_neighbours_Å": {"B197": "Cl198 1.74, Cl199 1.74, Cl200 1.74", "Cl200": "B197 1.74"}, "bader_charges_e": {"B197": 2.12, "Cl200": -0.71}, "homo_lumo_gap_eV": {"r²SCAN+rVV10": 5.6, "HSE06-D3(BJ)": 6.52}}, {"state": "the adsorbed complex", "is": "a minimum off the path, the lowest that was found with the gas whole, which may lie at another site", "energy_eV": -1.12, "lengths_Å": {"B197–Cl200": 1.97, "B197–F181": 1.5, "Cl200–Al42": 2.37}, "bonded_neighbours_Å": {"Al42": "F166 1.77, F163 1.79, F164 1.81, F165 1.81, F167 1.83, Cl200 2.37", "F181": "B197 1.50, Al46 1.81", "B197": "F181 1.50, Cl198 1.77, Cl199 1.79, Cl200 1.97", "Cl200": "B197 1.97, Al42 2.37"}, "bader_charges_e": {"Al42": 2.64, "F181": -0.89, "B197": 2.17, "Cl200": -0.7, "sum over the atoms from the gas": 0.05}, "gap_eV": {"r²SCAN+rVV10": 5.25, "HSE06-D3(BJ)": 6.17}, "dipole_e_Å": 0.29, "other_bonds_since_the_reactants": "Al42–Cl200 and F181–B197 formed"}, {"state": "the path's start", "is": "a minimum", "energy_eV": -0.64, "lengths_Å": {"Cl200–Al192": 3.88, "B197–F193": 3.38, "B197–Cl200": 1.72, "F193–Al192": 1.84}, "other_bonds_since_the_reactants": "Al17–Cl198 formed"}, {"state": "saddle 1", "is": "a saddle", "energy_eV": 0.41, "lengths_Å": {"Cl200–Al192": 2.87, "B197–F193": 2.06, "B197–Cl200": 1.79, "F193–Al192": 2.96}, "angles_deg": {"B197–Cl200–Al192": 111, "F193–Al192–Cl200": 57, "Cl200–B197–F193": 92, "Al192–F193–B197": 100}, "imaginary_wavenumber_per_cm": 118, "bonded_neighbours_Å": {"Al192": "F194 1.78, F182 1.83, Cl195 2.08, Cl196 2.22", "F193": "Al35 1.71", "B197": "Cl199 1.75, Cl198 1.77, Cl200 1.79", "Cl200": "B197 1.79"}, "bader_charges_e": {"Al192": 2.54, "F193": -0.86, "B197": 2.14, "Cl200": -0.72}, "gap_eV": {"r²SCAN+rVV10": 5.24, "HSE06-D3(BJ)": 6.16}, "dipole_e_Å": 0.3}, {"state": "intermediate 1", "is": "a minimum", "energy_eV": 0.22, "lengths_Å": {"Cl200–Al192": 2.41, "B197–F193": 1.53, "B197–Cl200": 1.91, "F193–Al192": 3.04}}, {"state": "saddle 2", "is": "a saddle", "energy_eV": 0.47, "lengths_Å": {"Cl200–Al192": 2.24, "B197–F193": 1.48, "B197–Cl200": 2.04, "F193–Al192": 3.15}, "angles_deg": {"B197–Cl200–Al192": 110, "F193–Al192–Cl200": 57, "Cl200–B197–F193": 99, "Al192–F193–B197": 91}, "imaginary_wavenumber_per_cm": 87, "bonded_neighbours_Å": {"Al192": "F194 1.77, F182 1.79, Cl195 2.08, Cl200 2.24", "F193": "B197 1.48, Al35 1.84", "B197": "F193 1.48, Cl199 1.76, Cl198 1.78, Cl200 2.04", "Cl200": "B197 2.04, Al192 2.24"}, "bader_charges_e": {"Al192": 2.54, "F193": -0.9, "B197": 2.17, "Cl200": -0.72}, "gap_eV": {"r²SCAN+rVV10": 5.4, "HSE06-D3(BJ)": 6.29}, "dipole_e_Å": 0.42, "other_bonds_since_the_reactants": "Al192–Cl196 parted"}, {"state": "the path's end", "is": "a minimum", "energy_eV": 0.04, "lengths_Å": {"Cl200–Al192": 2.08, "B197–F193": 1.4, "B197–Cl200": 3.16, "F193–Al192": 3.73}, "bonded_neighbours_Å": {"Al192": "F194 1.78, F182 1.79, Cl195 2.07, Cl200 2.08", "F193": "B197 1.40, Al35 1.92", "B197": "F193 1.40, Cl199 1.70, Cl198 1.71", "Cl200": "Al192 2.08"}, "bader_charges_e": {"Al192": 2.54, "F193": -0.89, "B197": 2.26, "Cl200": -0.81}, "gap_eV": {"r²SCAN+rVV10": 4.35, "HSE06-D3(BJ)": 5.28}, "dipole_e_Å": 0.54, "other_bonds_since_the_reactants": "Al192–Cl196 parted"}, {"state": "the surface after the step", "is": "a minimum", "lengths_Å": {"Cl200–Al192": 2.05}, "bonded_neighbours_Å": {"Al192": "F194 1.75, F182 1.76, Cl200 2.05, Cl195 2.20", "Cl200": "Al192 2.05"}, "bader_charges_e": {"Al192": 2.55, "Cl200": -0.8}, "gap_eV": {"r²SCAN+rVV10": 5.4, "HSE06-D3(BJ)": 6.31}, "band_edges_from_the_vacuum_eV": {"r²SCAN+rVV10": {"highest_filled": -8.51, "lowest_empty": -3.11}, "HSE06-D3(BJ)": {"highest_filled": -9.17, "lowest_empty": -2.85}}, "dipole_e_Å": 0.34, "other_bonds_since_the_reactants": "Al35–Cl196 and Al44–Cl195 formed, and Al47–Cl196 and Al192–Cl196 parted"}, {"state": "the leaving gas", "is": "a molecule of BCl₂F", "lengths_Å": {"B197–F193": 1.31}, "stiff_vibrations_per_cm": [1323], "bonded_neighbours_Å": {"F193": "B197 1.31", "B197": "F193 1.31, Cl198 1.74, Cl199 1.74"}, "bader_charges_e": {"F193": -0.84, "B197": 2.27}, "homo_lumo_gap_eV": {"r²SCAN+rVV10": 6.59, "HSE06-D3(BJ)": 7.53}}]}, "structures": {"about": "Positions in Å of the reacting groups and the atoms that hold them, with the vacuum along +z. The minima and saddles are r²SCAN+rVV10's. The slab is periodic in its plane, so two bonded atoms may be printed a cell apart.", "the path's start": "Al17 7.36 0.39 14.68; Al35 3.92 0.37 14.76; F182 1.15 3.43 16.61; Al192 2.46 2.23 17.15; F193 3.58 0.96 16.42; F194 3.70 3.37 16.41; Cl195 2.68 2.43 19.20; Cl196 0.90 0.48 16.98; B197 6.48 0.41 18.07; Cl198 7.96 0.00 17.13; Cl199 5.50 -0.86 18.69; Cl200 6.16 2.08 18.32", "saddle 1": "Al17 7.37 0.37 14.53; Al35 3.97 0.32 14.80; F182 0.94 3.79 16.58; Al192 2.16 2.80 17.53; F193 3.94 0.69 16.47; F194 3.55 3.31 16.54; Cl195 1.94 3.79 19.34; Cl196 1.13 0.86 17.23; B197 4.91 0.12 18.20; Cl198 6.60 0.46 17.81; Cl199 4.33 -1.52 18.29; Cl200 4.06 1.39 19.14", "saddle 2": "Al17 7.35 0.39 14.51; Al35 3.95 0.31 14.73; F182 0.96 3.66 16.64; Al192 2.34 3.19 17.68; F193 3.86 0.69 16.53; F194 3.66 3.42 16.53; Cl195 2.13 4.72 19.07; Cl196 0.93 0.62 17.02; B197 4.42 0.36 17.86; Cl198 6.11 0.91 17.98; Cl199 4.01 -1.28 18.34; Cl200 3.31 1.66 18.99", "the path's end": "Al17 7.35 0.41 14.50; Al35 3.94 0.33 14.74; F182 0.97 3.85 16.67; Al192 2.43 3.97 17.69; F193 3.85 0.70 16.62; F194 3.76 3.63 16.55; Cl195 2.42 5.97 18.23; Cl196 0.92 0.10 16.96; B197 4.55 0.41 17.80; Cl198 5.89 1.43 18.14; Cl199 4.06 -0.98 18.66; Cl200 2.53 2.46 19.12"}, "notes_on_the_results": {"doubts": ["The path's start lies 0.47 eV above the adsorbed complex. No path up to it was converged, so a higher saddle may lie there.", "By the path's end, Al192–Cl196 parted too. The equation doesn't show that, and the energies include it.", "By the surface after the step, Al35–Cl196 formed, and Al47–Cl196 parted too. The equation doesn't show that, and the energies include it.", "By saddle 2, Al192–Cl196 parted too. The equation doesn't show that, so the barrier may be partly another reaction's.", "In the adsorbed complex, from which the barrier counts, the gas is bonded to Al42 and F181 and not to the reacting site. In r²SCAN+rVV10 0.47 eV of that value is its move from there to the path's start.", "This path leaves the surface 0.49 eV above its lowest form, so its reaction energy, and any rise to its products, overstate what the exchange has to cost from this start once the metal atom can move."]}, "run_times": ["search for low forms with the learned potential PET-MAD and D3(BJ), 7 runs (192 to 196 atoms): 1,807 to 7,269 s each on 16 vCPUs (AMD EPYC, Intel Xeon).", "r²SCAN+rVV10 relaxation, with the learned potential PET-MAD choosing the steps, 14 runs (196 to 200 atoms): 81 to 420 s each on 16 vCPUs (AMD EPYC, Intel Xeon).", "r²SCAN+rVV10 single point, with a search for lower electronic states, 19 runs (196 to 200 atoms): 101 to 392 s each on 16 vCPUs (AMD EPYC, Intel Xeon).", "search for a molecule's low forms with the learned potential OrbMol-v2, 2 runs (4 atoms): 10 to 11 s each on 8 vCPUs (AMD EPYC).", "search for the step's paths with the learned potential PET-MAD and D3(BJ) (200 atoms): 12,191 s on 16 vCPUs (AMD EPYC).", "r²SCAN+rVV10 relaxation of a molecule in the DFT code, with the learned potential PET-MAD choosing the steps, 3 runs (4 atoms): 17 to 32 s each on 8 vCPUs (AMD EPYC).", "r²SCAN+rVV10 single point of a molecule in the DFT code, with a search for lower electronic states, 5 runs (4 atoms): 17 to 38 s each on 8 vCPUs (AMD EPYC).", "r²SCAN+rVV10 search for saddles and their ends in the DFT code, with the learned potential PET-MAD choosing the steps (200 atoms): 2,483 s on 16 vCPUs (AMD EPYC).", "rev-vdW-DF2 single point of a molecule in the DFT code, with a search for lower electronic states, 4 runs (4 atoms): 12 to 36 s each on 8 vCPUs (AMD EPYC).", "RPBE single point of a molecule in the DFT code, with a search for lower electronic states, 4 runs (4 atoms): 7 to 18 s each on 8 vCPUs (AMD EPYC).", "HSE06-D3(BJ) single point of a molecule in the DFT code, with a search for lower electronic states, 4 runs (4 atoms): 13 to 36 s each on 8 vCPUs (AMD EPYC).", "ωB97M-V single point of a molecule in the DFT code, with a search for lower electronic states, 4 runs (4 atoms): 33 to 93 s each on 8 vCPUs (AMD EPYC).", "rev-vdW-DF2 single point, with a search for lower electronic states, 4 runs (196 atoms): 74 to 114 s each on 16 vCPUs (AMD EPYC, Intel Xeon 6975P-C).", "RPBE single point, with a search for lower electronic states, 4 runs (196 atoms): 56 to 93 s each on 16 vCPUs (AMD EPYC, Intel Xeon).", "HSE06-D3(BJ) single point, with a search for lower electronic states, 2 runs (196 atoms): 20 to 23 s each on one H100.", "ωB97M-V single point, with a search for lower electronic states (196 atoms): 43 s on one H100.", "rev-vdW-DF2 single points on 5 structures in the DFT code, with a search for lower electronic states (200 atoms): 419 s on 16 vCPUs (AMD EPYC).", "RPBE single points on 5 structures in the DFT code, with a search for lower electronic states (200 atoms): 290 s on 16 vCPUs (AMD EPYC).", "HSE06-D3(BJ) single points on 5 structures in the DFT code, with a search for lower electronic states (200 atoms): 94 s on one H100.", "ωB97M-V single points on 5 structures in the DFT code, with a search for lower electronic states (200 atoms): 223 s on one H100.", "r²SCAN+rVV10 force constants by finite differences in the DFT code, 6 runs (196 to 200 atoms): 633 to 1,869 s each on 16 vCPUs (AMD EPYC, Intel Xeon, Intel Xeon 6975P-C).", "r²SCAN+rVV10 force constants by finite differences in the DFT code, 2 runs (4 atoms): 57 to 60 s each on 8 vCPUs (AMD EPYC).", "search for low forms with the learned potential PET-MAD and D3(BJ) (196 atoms): 4,768 s on 32 vCPUs (AMD EPYC).", "HSE06-D3(BJ) single point, with a search for lower electronic states (196 atoms): 17 s on one H200.", "ωB97M-V single point, with a search for lower electronic states, 2 runs (196 atoms): 51 to 52 s each on one H200.", "HSE06-D3(BJ) single point, with a search for lower electronic states (196 atoms): 584 s on 16 vCPUs (Intel Xeon).", "ωB97M-V single point, with a search for lower electronic states (196 atoms): 2,451 s on 16 vCPUs (Intel Xeon).", "r²SCAN+rVV10 relaxation of a molecule in the DFT code, with the learned potential OrbMol-v2 choosing the steps, 2 runs (4 atoms): 14 to 22 s each on 16 vCPUs (AMD EPYC)."]}